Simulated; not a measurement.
{"formula": "SrBi2Nb2O9", "space_group": "Cmc2_1", "property": "relaxed structure and ground state", "method": {"name": "r²SCAN+D4", "program": "dft", "in_general": "The crystal is relaxed with density functional theory in a plane-wave PAW code, using r²SCAN+D4, with spin. That is r²SCAN, a meta-GGA functional, with the D4 correction for dispersion forces. DFT starts from a learned potential's guess (PET-MAD or PET-OMat) where that lies near the starting structure, and from the starting structure too where the guess goes far. A few collinear magnetic orders are tried wherever a moment survives, and the relaxation keeps the starting symmetry unless such an order lowers it. All this is at 0 K, for perfectly ordered crystals, without zero-point energy, spin–orbit coupling or a Hubbard U. D4 adds an attraction between pairs of atoms, whose strength goes by their elements, their numbers of neighbours and their estimated charges, and a term for triples. For many elements the pairs' strength can change abruptly with the number of neighbours, which put steps of up to 40 meV per atom in the energies of their measured crystals as we scaled the cells. Such steps turned up with Be, Na, Mg, K, Ca, Cr, Mn, Fe, Co, Ni, Rb, Sr, Tc, Ru, Pd, In, Sn, Cs, Ba, Eu, Re, Os, Tl and Pb, though seldom with some of them. Smaller ones, of up to about 7 meV per atom, also turned up with some of the other elements, most often Mo and W.", "caveats": ["Spin–orbit coupling, which is left out, may narrow this gap. In our tests on 266 insulators with bismuth, pooled over methods from PBE and r²SCAN to hybrids and G₀W₀, it took 0.45 eV off the gap in the median, and up to 1.7."]}, "notes": ["The dispersion term of r²SCAN+D4 can change abruptly with an atom's number of neighbours. As we scaled measured crystals' cells, this put steps of up to 14 meV per atom in the energies of some with Sr. We didn't check this crystal or its elements' references for such a step. One could make its cell and energy wrong."], "values": {"volume_Å3_per_atom": 13.71, "density_g_per_cm3": 7.23, "formation_energy_eV_per_atom": -2.545, "band_gap_eV": 2.81, "least_direct_gap_eV": 2.81, "magnetic_order": "none"}, "structure": {"cell": {"a": 24.842, "b": 5.554, "c": 5.564}, "sites": [["Sr", "4a", 0, 0.2491, 0], ["Bi", "8b", 0.1997, 0.2205, 0.0687], ["Nb", "8b", 0.0841, 0.2509, 0.4948], ["O", "4a", 0, 0.2976, 0.4633], ["O", "8b", 0.068, 0.0209, 0.7395], ["O", "8b", 0.0854, 0.4714, 0.1943], ["O", "8b", 0.1576, 0.1846, 0.4614], ["O", "8b", 0.2496, 0.4821, 0.278]], "relaxed_in": "r²SCAN+D4", "starting_structure": "a calculated one from the Materials Project", "before_relaxation": {"space_group": "Cmc2_1", "cell": {"a": 25.405, "b": 5.648, "c": 5.688}, "sites": [["Sr", "4a", 0, 0.2484, 0], ["Bi", "8b", 0.2003, 0.2138, 0.0822], ["Nb", "8b", 0.0827, 0.2513, 0.4919], ["O", "4a", 0, 0.3065, 0.4506], ["O", "8b", 0.0653, 0.0242, 0.7326], ["O", "8b", 0.0863, 0.471, 0.1856], ["O", "8b", 0.1551, 0.1689, 0.4544], ["O", "8b", 0.2493, 0.4784, 0.291]]}}, "notes_on_the_results": {"notes": ["Relaxed SrBi₂Nb₂O₉: space group Cmc2_1, 28 atoms in the primitive cell, 13.71 Å³ per atom, 7.23 g/cm³", "Neighbours: Sr has 12 O at 2.53 to 3.13 Å [distorted SrO₁₂ cuboctahedron]. Bi has 6 O at 2.17 to 2.62 Å. Nb has 6 O at 1.87 to 2.11 Å [NbO₆ octahedron, uneven bonds, angles 81 to 102°]. O1 has 2 Nb at 2.11 Å (163° apart) and 4 Sr (2 at 2.53 to 2.59 and 2 at 3.00 to 3.04 Å). O2 has 2 Nb at 1.91 and 2.11 Å (157° apart) and 2 Sr at 2.56 and 2.62 Å. O3 has 2 Nb at 1.90 and 2.07 Å (162° apart) and 2 Sr at 2.68 and 3.13 Å. O4 has 1 Nb at 1.87 Å and 2 Bi at 2.43 and 2.55 Å. O5 has 4 Bi (3 at 2.17 to 2.34 and 1 at 2.62 Å). The shortest Sr–Nb distance is 3.46 Å, Bi–Bi 3.71 Å, Bi–Nb 3.73 Å, Nb–Nb 3.92 Å and Sr–Sr 3.92 Å.", "Formation energy: −2.545 eV per atom, from fcc Sr (space group Fm-3m, ferromagnetic in r²SCAN+D4, unlike the real metal; the moments lower it by about 8 meV per atom), rhombohedral Bi (space group R-3m), bcc Nb (space group Im-3m) and O₂ molecules.", "Magnetism: no moments survive from a start with parallel spins.", "Band gap (r²SCAN+D4): 2.81 eV, direct, at the zone-boundary point k = (1, 0, 0). The conduction bands are as low at Γ, to within 0.01 eV. Spin–orbit coupling, which is left out, may narrow this gap. In our tests on 266 insulators with bismuth, pooled over methods from PBE and r²SCAN to hybrids and G₀W₀, it took 0.45 eV off the gap in the median, and up to 1.7. Here k is in the reciprocal axes of the conventional cell."]}, "run_times": {"this_calculation": ["The learned potential PET-MAD, first guess at the structure, which DFT may not use (28 atoms): 14 s on 4 vCPUs (AMD EPYC).", "r²SCAN+D4 single point (28 atoms, 36 k-points, spin-polarised): 28 s on 4 vCPUs (AMD EPYC).", "r²SCAN+D4 single point (28 atoms, 100 k-points): 14 s on 16 vCPUs (Intel Xeon).", "r²SCAN+D4 relaxation (28 atoms, 36 k-points, 7 steps): 18 s on 16 vCPUs (AMD EPYC).", "r²SCAN+D4 single point with band energies (28 atoms, 36 k-points, bands at 43 k-points): 26 s on 16 vCPUs (Intel Xeon).", "r²SCAN+D4 single point with band energies (28 atoms, 36 k-points, bands at 10 k-points): 20 s on 4 vCPUs (AMD EPYC).", "Together these used 20 vCPU-minutes."]}}